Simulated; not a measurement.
{"formula": "Ba2SrIrO6", "space_group": "Fm-3m", "property": "orbital make-up of the electronic states", "method": {"name": "r²SCAN, with Löwdin's projections of the states", "program": "our DFT code", "known_error": "In our tests on 61 crystals, our DFT code and VASP agreed within 0.05 eV on a centre and 1 point on a share nine times in ten, but another choice of orbitals often changes a share by 10 to 60% of itself, and typically moves a centre by 0.1 eV, or by 0.3 for an early metal's d and 0.7 for a metal's p."}, "notes": ["Our DFT code projects the states on free atoms' orbitals, made orthogonal by Löwdin's method, and our own script averages over energy, so counts and shares are approximate.", "A shell's centre is the mean energy of the middle 80% of its filled states, over all its element's atoms, and its marks are the means around their 10% and 90% points. Its count includes its share of the bonds, so a formally empty shell has one too.", "What a shell has below the lowest energy that is counted, as in the 2s bands of N, O and F, is left out, so its count can be short.", "Energies are from the valence-band top, and states are counted down to −12 eV, or −17 for Ba 5p. A shell may have gaps between its marks, so its centre is a mean and needn't be a level. Weight in a distant band can pull a mark far out, and the centre too.", "The shares of the highest filled and the lowest empty state are means over any states that are degenerate with them. Those within 0.3 eV can differ, since a flatter band nearby can outweigh that state.", "The rest of the states lies in shells that aren't named, such as most elements' outer s, or in no orbital, as between the atoms. Most metals' empty p shells aren't projected on, so their neighbours' counts and shares take in part of that weight.", "The empty d shells of Ba and Sr are projected on for the shares, and not for the counts.", "The d shells of Ba and Sr are wide enough to take in part of the neighbours' states, so their weight in the filled states can be too high.", "These states are calculated without spin–orbit coupling, which would split Ba 5p and Ir 5d.", "The remaining notes are on the crystal's structure and ground state.", "A real form can lie above another if it is made at high pressure or temperature. DFT can also misrank two forms, as r²SCAN puts rutile above anatase, and hcp Co above bcc.", "The magnetic orders were compared without spin–orbit coupling, which is strong on Ir, and can change which is lowest.", "r²SCAN can choose the wrong magnetic order, or give one to a crystal that really has none."], "caution": "The crystal's structure or ground state is in some doubt; see the notes after the results.", "values": {"filled_shells": {"Ba 5p": {"electrons_per_atom": 5.9, "centre_eV": -11.88, "lower_mark_eV": -12.1, "upper_mark_eV": -11.8}, "Ir 5d": {"electrons_per_atom": 5.9, "centre_eV": -5.08, "lower_mark_eV": -6.2, "upper_mark_eV": -0.3}, "O 2p": {"electrons_per_atom": 5.1, "centre_eV": -2.53, "lower_mark_eV": -5.6, "upper_mark_eV": -0.9}}, "shares_within_0.3_eV_of_the_valence_band_top_percent": {"O 2p": 56, "Ir 5d": 36, "Ba 5d": 4, "Sr 4d": 2, "the rest": 3}, "shares_within_0.3_eV_of_the_conduction_band_bottom_percent": {"Ir 5d": 51, "O 2p": 34, "Sr 4d": 8, "Ba 5d": 5, "the rest": 3}, "shares_of_the_highest_filled_state_percent": {"O 2p": 59, "Ir 5d": 36, "Ba 5d": 3, "the rest": 2}, "shares_of_the_lowest_empty_state_percent": {"Ir 5d": 52, "O 2p": 27, "Sr 4d": 11, "Ba 5d": 6, "the rest": 3}}, "structure": {"cell": {"a": 8.567}, "sites": [["Ba", "8c", 0.25, 0.25, 0.25], ["Sr", "4a", 0, 0, 0], ["Ir", "4b", 0.5, 0.5, 0.5], ["O", "24e", 0.2758, 0, 0]], "relaxed_in": "r²SCAN", "starting_structure": "a measured one from the Crystallography Open Database"}, "ground_state": {"method": "r²SCAN", "program": "our DFT code", "energy_above_hull_meV_per_atom": 10, "magnetic_order": "antiferromagnetic", "kind_of_order_is_decided_in_this_method": false}, "notes_on_the_results": {"notes": ["The highest energy at which Ba 5p holds most of the states is −11.72 eV, and the next band begins 5.30 eV above that.", "The remaining notes are on the crystal's structure and ground state.", "The crystal's relaxation began in space group R-3m with 10 atoms in the primitive cell, and ended within 0.03 Å of the higher symmetry of space group Fm-3m.", "The crystal lies 10 meV per atom above another structure of this formula, one from our own calculations in space group C2/m.", "The magnetic order is undecided, since the states that were compared may fill their orbitals differently.", "Without a U, the gap in r²SCAN of a compound with moments on an open d shell can be several times too narrow."]}, "run_times": {"this_property": ["Our DFT code, r²SCAN single point with density of states, 2 runs (20 atoms, 100 k-points, 567-point k-mesh for the density of states, spin-polarised): 75 to 77 s each on 16 vCPUs (AMD EPYC).", "Of these, the runs added for the analysis of the shells used 20 vCPU-minutes.", "Of these, the runs added for the analysis of the band edges used 21 vCPU-minutes."]}}